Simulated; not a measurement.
{"formula": "LaInO", "space_group": "P4/nmm", "property": "band gap", "method": {"name": "HSE06, without phonons or spin–orbit coupling, but for the values that name the coupling", "program": "dft", "known_error": "In our tests HSE06 closed several narrow gaps, of up to 0.3 eV, and an optical one of 0.75 eV. A zero can also be false where the real crystal has a lower symmetry."}, "notes": ["The calculation keeps the crystal's symmetry, so it could miss a gap that needs orbitals or charges to order, or atoms to pair."], "values": {"band_gap_eV": 0.0, "band_gap_with_spin_orbit_eV": 0.0}, "structure": {"origin_choice": 2, "cell": {"a": 4.089, "c": 8.576}, "sites": [["La", "2c", 0.25, 0.25, 0.1398], ["In", "2c", 0.25, 0.25, 0.5757], ["O", "2a", 0.75, 0.25, 0]], "relaxed_in": "r²SCAN", "starting_structure": "a calculated one from the Alexandria database"}, "ground_state": {"method": "r²SCAN", "program": "dft", "energy_above_hull_meV_per_atom": 29, "band_gap_eV": 0.0, "magnetic_order": "none"}, "notes_on_the_results": {"notes": ["When HSE06 is made self-consistent with spin–orbit coupling, there is still no gap."]}, "run_times": {"this_property": ["HSE06 single point with band energies (6 atoms, 128 k-points, bands at 5 k-points): 79 s on 16 vCPUs (AMD EPYC).", "r²SCAN+SOC single point with band energies (6 atoms, 192 k-points, with a search for the band edges over many further k-points): 11 s on 16 vCPUs (AMD EPYC).", "HSE06+SOC single point with band energies (6 atoms, 128 k-points, bands at 2 k-points): 4.7 min on 16 vCPUs (AMD EPYC).", "Together these used 99 vCPU-minutes."]}}